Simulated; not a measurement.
{"formula": "BaSm2Ti4O12", "space_group": "Pm", "property": "relaxed structure and ground state", "method": {"name": "PBE", "program": "our DFT code", "in_general": "The crystal is relaxed with density functional theory in our DFT code, a plane-wave PAW code, using PBE, a GGA functional, with spin. DFT starts from a learned potential's guess (PET-MAD or PET-OMat) where that lies near the starting structure, and from the starting structure too where the guess goes far. A few collinear magnetic orders are tried wherever a moment survives, and the relaxation keeps the starting symmetry unless such an order lowers it. All this is at 0 K, for perfectly ordered crystals, without zero-point energy, spin–orbit coupling, a Hubbard U or long-range dispersion forces.", "caveats": ["Sm's empty 4f level may really lie below the conduction band, and narrow the gap.", "Holding 4f in the core can leave false steps in formation energy against La and Lu, which keep it in the valence. We haven't measured them in PBE. A frozen 4f shell overstates the lanthanides' contraction. In our r²SCAN tests against measured cells, insulators' volumes were typically 2% too large with Pr or Nd and 1 to 2% too small with Dy to Tm, against 0.5% too large with Y, La or Lu.", "The real crystal is orthorhombic, with some Ba and some vacancies on the Sm sites at random. This is an ordered model of it.", "Our PAW files hold the 4f electrons of Sm in the core, as those of a trivalent ion, so its 4f moments and levels are left out unless a method treats that shell by name."]}, "notes": ["Sm is calculated as trivalent, with its 4f electrons held in the core, so their moment and levels are left out. Its PAW file is pslibrary's, regenerated by Quantum ESPRESSO 7.5's atomic code with an added f projector that was set by agreement with VASP.", "Holding 4f in the core can leave false steps in formation energy against La and Lu, which keep it in the valence. We haven't measured them in PBE. A frozen 4f shell overstates the lanthanides' contraction. In our r²SCAN tests against measured cells, insulators' volumes were typically 2% too large with Pr or Nd and 1 to 2% too small with Dy to Tm, against 0.5% too large with Y, La or Lu. Sm's empty 4f level may really lie below the conduction band, and narrow the gap."], "values": {"volume_Å3_per_atom": 12.54, "density_g_per_cm3": 5.72, "formation_energy_eV_per_atom": -3.201, "band_gap_eV": 2.31, "least_direct_gap_eV": 2.31, "magnetic_order_without_4f_moments": "none"}, "structure": {"cell": {"a": 12.254, "b": 7.672, "c": 22.818, "beta": 90.42}, "sites": [["Ba", "1a", 0.0025, 0, 0.0002], ["Ba", "1a", 0.0996, 0, 0.2699], ["Ba", "1a", 0.3025, 0, 0.6414], ["Ba", "1a", 0.6144, 0, 0.1527], ["Ba", "1a", 0.8088, 0, 0.7607], ["Ba", "1b", 0.1139, 0.5, 0.2557], ["Ba", "1b", 0.3117, 0.5, 0.6284], ["Ba", "1b", 0.5955, 0.5, 0.1346], ["Ba", "1b", 0.802, 0.5, 0.7491], ["Sm", "1a", 0.1201, 0, 0.8191], ["Sm", "1a", 0.2047, 0, 0.4543], ["Sm", "1a", 0.299, 0, 0.0737], ["Sm", "1a", 0.3972, 0, 0.9046], ["Sm", "1a", 0.5204, 0, 0.4036], ["Sm", "1a", 0.6068, 0, 0.5707], ["Sm", "1a", 0.7109, 0, 0.9572], ["Sm", "1a", 0.7846, 0, 0.3187], ["Sm", "1a", 0.9028, 0, 0.5004], ["Sm", "1b", 0.0204, 0.5, 0.9934], ["Sm", "1b", 0.109, 0.5, 0.8233], ["Sm", "1b", 0.2105, 0.5, 0.4395], ["Sm", "1b", 0.2856, 0.5, 0.0786], ["Sm", "1b", 0.409, 0.5, 0.8931], ["Sm", "1b", 0.6174, 0.5, 0.5769], ["Sm", "1b", 0.7084, 0.5, 0.9416], ["Sm", "1b", 0.7951, 0.5, 0.3248], ["Sm", "1b", 0.8959, 0.5, 0.4902], ["Ti", "2c", 0.0004, 0.2493, 0.386], ["Ti", "2c", 0.0481, 0.2505, 0.7057], ["Ti", "2c", 0.0813, 0.251, 0.1183], ["Ti", "2c", 0.1089, 0.256, 0.5521], ["Ti", "2c", 0.2077, 0.2497, 0.9454], ["Ti", "2c", 0.3078, 0.2477, 0.3438], ["Ti", "2c", 0.3247, 0.2461, 0.7814], ["Ti", "2c", 0.358, 0.2476, 0.1912], ["Ti", "2c", 0.4113, 0.2577, 0.5066], ["Ti", "2c", 0.5038, 0.2517, 0.0106], ["Ti", "2c", 0.5491, 0.2479, 0.689], ["Ti", "2c", 0.5787, 0.2551, 0.2868], ["Ti", "2c", 0.608, 0.242, 0.8427], ["Ti", "2c", 0.6983, 0.2599, 0.4482], ["Ti", "2c", 0.8027, 0.2574, 0.0567], ["Ti", "2c", 0.8242, 0.2538, 0.6114], ["Ti", "2c", 0.8573, 0.254, 0.2098], ["Ti", "2c", 0.9073, 0.2495, 0.8829], ["O", "1a", 0.0299, 0, 0.4031], ["O", "1a", 0.0449, 0, 0.7248], ["O", "1a", 0.1011, 0, 0.0987], ["O", "1a", 0.0784, 0, 0.5384], ["O", "1a", 0.2296, 0, 0.9688], ["O", "1a", 0.2668, 0, 0.3496], ["O", "1a", 0.2989, 0, 0.7709], ["O", "1a", 0.3889, 0, 0.1678], ["O", "1a", 0.4336, 0, 0.4976], ["O", "1a", 0.4618, 0, 1.0049], ["O", "1a", 0.5193, 0, 0.6718], ["O", "1a", 0.6094, 0, 0.2746], ["O", "1a", 0.6423, 0, 0.842], ["O", "1a", 0.6826, 0, 0.4706], ["O", "1a", 0.8133, 0, 0.0518], ["O", "1a", 0.8051, 0, 0.5886], ["O", "1a", 0.8556, 0, 0.2215], ["O", "1a", 0.8748, 0, 0.8922], ["O", "1b", 0.0221, 0.5, 0.7239], ["O", "1b", 0.1102, 0.5, 0.1241], ["O", "1b", 0.1358, 0.5, 0.555], ["O", "1b", 0.1934, 0.5, 0.9226], ["O", "1b", 0.3094, 0.5, 0.3462], ["O", "1b", 0.3076, 0.5, 0.8059], ["O", "1b", 0.3575, 0.5, 0.1754], ["O", "1b", 0.367, 0.5, 0.5066], ["O", "1b", 0.5353, 0.5, -0.0077], ["O", "1b", 0.5455, 0.5, 0.6715], ["O", "1b", 0.5987, 0.5, 0.3023], ["O", "1b", 0.5835, 0.5, 0.8563], ["O", "1b", 0.7314, 0.5, 0.4272], ["O", "1b", 0.7653, 0.5, 0.0491], ["O", "1b", 0.7961, 0.5, 0.6234], ["O", "1b", 0.8902, 0.5, 0.2303], ["O", "1b", 0.9356, 0.5, 0.8968], ["O", "1b", 0.9584, 0.5, 0.3905], ["O", "2c", 0.0176, 0.2307, 0.1893], ["O", "2c", 0.0524, 0.2274, 0.9223], ["O", "2c", 0.0767, 0.2901, 0.469], ["O", "2c", 0.128, 0.2449, 0.6405], ["O", "2c", 0.1394, 0.2918, 0.3552], ["O", "2c", 0.1649, 0.3058, 0.0243], ["O", "2c", 0.1659, 0.2689, 0.763], ["O", "2c", 0.2417, 0.2335, 0.1332], ["O", "2c", 0.2467, 0.188, 0.8665], ["O", "2c", 0.2566, 0.1991, 0.5402], ["O", "2c", 0.2758, 0.2385, 0.2555], ["O", "2c", 0.3187, 0.2373, 0.4285], ["O", "2c", 0.3652, 0.2827, 0.9599], ["O", "2c", 0.3903, 0.2727, 0.71], ["O", "2c", 0.4324, 0.2827, 0.0794], ["O", "2c", 0.4486, 0.2237, 0.8328], ["O", "2c", 0.4557, 0.2039, 0.3325], ["O", "2c", 0.4723, 0.2611, 0.5812], ["O", "2c", 0.5136, 0.27, 0.2122], ["O", "2c", 0.5449, 0.2813, 0.4665], ["O", "2c", 0.5821, 0.2125, 0.9267], ["O", "2c", 0.6295, 0.2517, 0.7555], ["O", "2c", 0.644, 0.2056, 0.0417], ["O", "2c", 0.6649, 0.1954, 0.3686], ["O", "2c", 0.6658, 0.228, 0.6346], ["O", "2c", 0.7385, 0.2704, 0.2618], ["O", "2c", 0.7386, 0.3078, 0.5288], ["O", "2c", 0.7602, 0.3028, 0.8561], ["O", "2c", 0.7778, 0.2644, 0.1426], ["O", "2c", 0.8271, 0.2639, 0.9704], ["O", "2c", 0.8595, 0.2179, 0.4348], ["O", "2c", 0.8915, 0.2288, 0.684], ["O", "2c", 0.9285, 0.2209, 0.3155], ["O", "2c", 0.944, 0.2765, 0.5618], ["O", "2c", 0.9591, 0.2908, 0.0665], ["O", "2c", 0.9676, 0.2399, 0.8105]], "relaxed_in": "PBE", "starting_structure": "a guess, made by putting Sm into the structure of BaNd2Ti4O12 from the Crystallography Open Database", "before_relaxation": {"space_group": "Pm", "cell": {"a": 12.166, "b": 7.673, "c": 22.281, "beta": 90}, "sites": [["Ba", "1a", 0, 0, 0], ["Ba", "1a", 0.108, 0, 0.2588], ["Ba", "1a", 0.291, 0, 0.6445], ["Ba", "1a", 0.615, 0, 0.1445], ["Ba", "1a", 0.798, 0, 0.7588], ["Ba", "1b", 0.115, 0.5, 0.2521], ["Ba", "1b", 0.298, 0.5, 0.6378], ["Ba", "1b", 0.608, 0.5, 0.1378], ["Ba", "1b", 0.791, 0.5, 0.7521], ["Sm", "1a", 0.11, 0, 0.8262], ["Sm", "1a", 0.201, 0, 0.4522], ["Sm", "1a", 0.297, 0, 0.0684], ["Sm", "1a", 0.402, 0, 0.901], ["Sm", "1a", 0.504, 0, 0.401], ["Sm", "1a", 0.609, 0, 0.5684], ["Sm", "1a", 0.705, 0, 0.9522], ["Sm", "1a", 0.796, 0, 0.3262], ["Sm", "1a", 0.906, 0, 0.5], ["Sm", "1b", 0.004, 0.5, 0.9956], ["Sm", "1b", 0.109, 0.5, 0.8282], ["Sm", "1b", 0.205, 0.5, 0.4444], ["Sm", "1b", 0.296, 0.5, 0.0704], ["Sm", "1b", 0.406, 0.5, 0.8966], ["Sm", "1b", 0.61, 0.5, 0.5704], ["Sm", "1b", 0.701, 0.5, 0.9444], ["Sm", "1b", 0.797, 0.5, 0.3282], ["Sm", "1b", 0.902, 0.5, 0.4956], ["Ti", "2c", 0.004, 0.265, 0.3826], ["Ti", "2c", 0.0379, 0.252, 0.7091], ["Ti", "2c", 0.088, 0.263, 0.1119], ["Ti", "2c", 0.103, 0.259, 0.5574], ["Ti", "2c", 0.203, 0.25, 0.9483], ["Ti", "2c", 0.303, 0.241, 0.3392], ["Ti", "2c", 0.318, 0.237, 0.7847], ["Ti", "2c", 0.3681, 0.248, 0.1875], ["Ti", "2c", 0.402, 0.235, 0.514], ["Ti", "2c", 0.504, 0.235, 0.014], ["Ti", "2c", 0.5379, 0.248, 0.6875], ["Ti", "2c", 0.588, 0.237, 0.2847], ["Ti", "2c", 0.603, 0.241, 0.8392], ["Ti", "2c", 0.703, 0.25, 0.4483], ["Ti", "2c", 0.803, 0.259, 0.0574], ["Ti", "2c", 0.818, 0.263, 0.6119], ["Ti", "2c", 0.8681, 0.252, 0.2091], ["Ti", "2c", 0.902, 0.265, 0.8826], ["O", "1a", 0.03, 0, 0.3713], ["O", "1a", 0.047, 0, 0.7303], ["O", "1a", 0.079, 0, 0.1013], ["O", "1a", 0.104, 0, 0.5483], ["O", "1a", 0.225, 0, 0.9703], ["O", "1a", 0.272, 0, 0.3413], ["O", "1a", 0.287, 0, 0.7773], ["O", "1a", 0.402, 0, 0.1603], ["O", "1a", 0.421, 0, 0.4913], ["O", "1a", 0.485, 0, 0.9913], ["O", "1a", 0.504, 0, 0.6603], ["O", "1a", 0.619, 0, 0.2773], ["O", "1a", 0.634, 0, 0.8413], ["O", "1a", 0.681, 0, 0.4703], ["O", "1a", 0.802, 0, 0.0483], ["O", "1a", 0.827, 0, 0.6013], ["O", "1a", 0.859, 0, 0.2303], ["O", "1a", 0.876, 0, 0.8713], ["O", "1b", 0.004, 0.5, 0.7363], ["O", "1b", 0.119, 0.5, 0.1193], ["O", "1b", 0.134, 0.5, 0.5553], ["O", "1b", 0.181, 0.5, 0.9263], ["O", "1b", 0.302, 0.5, 0.3483], ["O", "1b", 0.327, 0.5, 0.7953], ["O", "1b", 0.359, 0.5, 0.1663], ["O", "1b", 0.376, 0.5, 0.5253], ["O", "1b", 0.53, 0.5, 0.0253], ["O", "1b", 0.547, 0.5, 0.6663], ["O", "1b", 0.579, 0.5, 0.2953], ["O", "1b", 0.604, 0.5, 0.8483], ["O", "1b", 0.725, 0.5, 0.4263], ["O", "1b", 0.772, 0.5, 0.0553], ["O", "1b", 0.787, 0.5, 0.6193], ["O", "1b", 0.902, 0.5, 0.2363], ["O", "1b", 0.921, 0.5, 0.9053], ["O", "1b", 0.985, 0.5, 0.4053], ["O", "2c", 0.032, 0.237, 0.1903], ["O", "2c", 0.055, 0.214, 0.9223], ["O", "2c", 0.072, 0.252, 0.4703], ["O", "2c", 0.119, 0.214, 0.6493], ["O", "2c", 0.145, 0.28, 0.3553], ["O", "2c", 0.146, 0.32, 0.0213], ["O", "2c", 0.163, 0.287, 0.7653], ["O", "2c", 0.243, 0.213, 0.1313], ["O", "2c", 0.26, 0.18, 0.8753], ["O", "2c", 0.261, 0.22, 0.5413], ["O", "2c", 0.287, 0.286, 0.2473], ["O", "2c", 0.334, 0.248, 0.4263], ["O", "2c", 0.351, 0.286, 0.9743], ["O", "2c", 0.374, 0.263, 0.7063], ["O", "2c", 0.439, 0.249, 0.0873], ["O", "2c", 0.452, 0.244, 0.8263], ["O", "2c", 0.454, 0.244, 0.3263], ["O", "2c", 0.467, 0.249, 0.5873], ["O", "2c", 0.532, 0.263, 0.2063], ["O", "2c", 0.555, 0.286, 0.4743], ["O", "2c", 0.572, 0.248, 0.9263], ["O", "2c", 0.619, 0.286, 0.7473], ["O", "2c", 0.645, 0.22, 0.0413], ["O", "2c", 0.646, 0.18, 0.3753], ["O", "2c", 0.663, 0.213, 0.6313], ["O", "2c", 0.743, 0.287, 0.2653], ["O", "2c", 0.76, 0.32, 0.5213], ["O", "2c", 0.761, 0.28, 0.8553], ["O", "2c", 0.787, 0.214, 0.1493], ["O", "2c", 0.834, 0.252, 0.9703], ["O", "2c", 0.851, 0.214, 0.4223], ["O", "2c", 0.874, 0.237, 0.6903], ["O", "2c", 0.939, 0.251, 0.3093], ["O", "2c", 0.952, 0.256, 0.5703], ["O", "2c", 0.954, 0.256, 0.0703], ["O", "2c", 0.967, 0.251, 0.8093]]}}, "notes_on_the_results": {"notes": ["Relaxed BaSm₂Ti₄O₁₂: space group Pm, 171 atoms in the primitive cell, 12.54 Å³ per atom, 5.72 g/cm³", "Neighbours: Ba1 has 12 O at 2.54 to 3.12 Å [distorted BaO₁₂ cuboctahedron]. Ba2 and Ba7 have 11 O at 2.72 to 3.18 Å. Ba3, Ba8 and Ba9 have 10 O at 2.70 to 3.21 Å [more O from 3.32 Å]. Ba4 has 14 O at 2.77 to 3.57 Å [1 more O at 3.84 Å]. Ba5 has 11 O at 2.68 to 3.24 Å [2 more O at 3.79 Å]. Ba6 has 12 O at 2.79 to 3.51 Å [1 more O at 3.63 Å]. Sm1 and Sm15 have 10 O (8 at 2.33 to 2.63 and 2 at 3.05 to 3.15 Å) [1 more O at 3.45 Å]. Sm2, Sm4, Sm16 and Sm18 have 10 O at 2.37 to 2.97 Å [2 more O at 3.27 to 3.33 Å]. Sm3, Sm6 and Sm10 have 10 O (8 at 2.36 to 2.72 and 2 at 3.02 to 3.07 Å) [more O from 3.17 Å]. Sm5, Sm9 and Sm14 have 8 O at 2.30 to 2.78 Å [more O from 3.13 Å]. Sm7 and Sm12 have 9 O at 2.37 to 2.80 Å [3 more O at 3.25 to 3.33 Å]. Sm8 has 10 O (8 at 2.36 to 2.51 and 2 at 3.26 Å) and 4 Ti (2 at 3.27 and 2 at 3.29 Å) [1 more O at 3.56 Å]. Sm11 has 12 O (8 at 2.35 to 2.72 and 4 at 3.09 to 3.16 Å) [distorted SmO₁₂ cuboctahedron]. Sm13 has 8 O at 2.37 to 2.46 Å. Sm17 has 10 O at 2.37 to 3.00 Å [2 more O at 3.40 Å]. Ti1, Ti4 to Ti7, Ti9, Ti10, Ti12 to Ti16 and Ti18 have 6 O at 1.82 to 2.23 Å [TiO₆ octahedron, uneven bonds, angles 77 to 104°]. Ti2, Ti11 and Ti17 have 6 O (5 at 1.79 to 2.03 and 1 at 2.57 to 2.63 Å). Ti3 has 6 O (5 at 1.81 to 2.00 and 1 at 2.42 Å) [TiO₆ octahedron, uneven bonds, angles 75 to 106°]. Ti8 has 5 O at 1.79 to 2.01 Å [TiO₅ square pyramid]. O1 and O5 have 2 Ti at 1.98 to 2.01 Å (145 to 149° apart), 2 Sm at 2.43 to 2.72 Å and 1 Ba at 2.88 to 3.16 Å. O2, O6 to O8, O11, O12, O19, O20, O26, O28, O32 to O34 and O71 have 2 Ti at 1.92 to 2.01 Å (142 to 158° apart), 1 Sm at 2.33 to 2.55 Å and 1 Ba at 2.73 to 3.02 Å. O3, O13 and O15 have 2 Ti at 1.90 to 1.99 Å (150 to 170° apart), 1 Sm at 2.49 to 2.75 Å and 1 Ba at 2.54 to 2.77 Å. O4, O10, O16, O24, O30, O31, O36, O43, O44, O48, O49, O52, O61, O62 and O70 have 2 Ti at 1.87 to 2.11 Å (Ti–O–Ti 142 to 156°) and 2 Sm at 2.30 to 2.59 Å. O9, O39 and O57 have 2 Ti at 1.95 to 2.17 Å and 3 Sm (1 at 2.37 to 2.40 and 2 at 2.69 to 2.97 Å). O14, O22 and O35 have 2 Ti at 1.98 to 2.07 Å (148 to 153° apart) and 3 Sm at 2.43 to 2.97 Å. O17, O18, O59 and O64 have 2 Ti at 1.89 to 2.01 Å (152 to 164° apart), 1 Sm at 2.39 to 2.63 Å and 2 Ba at 2.91 to 3.34 Å. O21 has 2 Ti at 1.90 Å (160° apart), 1 Ba at 2.72 Å and 1 Sm at 2.80 Å. O23 and O25 have 2 Ti at 1.94 to 1.97 Å (159 to 177° apart), 1 Sm at 2.37 to 2.46 Å and 1 Ba at 3.07 to 3.15 Å. O27 has 2 Ti at 1.99 Å (147° apart) and 2 Sm at 2.42 and 2.73 Å. O29 and O53 have 2 Ti at 1.86 to 1.93 Å (145 to 154° apart) and 1 Sm at 2.39 to 2.46 Å. O37, O40 and O47 have 2 Ti (1 at 1.79 to 1.81 and 1 at 2.03 to 2.05 Å) (129 to 140° apart) and 2 Ba at 2.74 to 3.00 Å. O38 has 2 Ti at 1.98 and 1.99 Å (165° apart), 1 Ba at 2.57 Å and 2 Sm at 2.68 and 3.05 Å. O41 has 2 Ti at 1.88 and 2.11 Å (156° apart), 1 Sm at 2.64 Å and 2 Ba at 2.79 and 3.00 Å. O42 has 2 Ti at 1.93 and 2.42 Å, 3 Sm (1 at 2.41, 1 at 2.43 and 1 at 3.07 Å) and 1 Ba at 3.12 Å. O45 has 2 Ti at 1.93 and 2.21 Å and 4 Sm (2 at 2.37 to 2.49 and 2 at 3.09 to 3.17 Å). O46 has 2 Ti at 1.88 and 2.10 Å (151° apart), 1 Sm at 2.56 Å and 2 Ba at 2.82 and 3.13 Å. O50, O55, O58, O65 and O68 have 2 Ti at 1.80 to 2.02 Å (128 to 139° apart) and 2 Ba at 2.68 to 2.93 Å. O51 has 1 Ti at 1.82 Å, 2 Sm at 2.45 and 2.72 Å and 2 Ba at 2.89 and 3.53 Å. O54 and O72 have 2 Ti (1 at 1.82 to 1.85 and 1 at 2.59 to 2.63 Å), 2 Sm at 2.56 to 2.66 Å and 2 Ba at 2.90 to 3.21 Å. O56 has 2 Ti at 1.89 and 1.94 Å (160° apart) and 2 Sm at 2.61 and 3.15 Å. O60 and O63 have 2 Ti (1 at 1.92 to 1.94 and 1 at 2.19 Å) and 3 Sm (2 at 2.37 to 2.59 and 1 at 3.00 to 3.02 Å). O66 has 2 Ti at 2.00 and 2.23 Å, 3 Sm (1 at 2.41, 1 at 2.49 and 1 at 3.02 Å) and 1 Ba at 3.03 Å. O67 has 2 Ti at 2.03 and 2.08 Å (151° apart) and 3 Sm (1 at 2.30, 1 at 2.54 and 1 at 3.26 Å). O69 has 2 Ti at 1.84 and 2.57 Å, 2 Sm at 2.45 and 2.70 Å and 2 Ba at 2.90 and 3.41 Å. The shortest Sm–Ti distance is 3.12 Å, Ba–Ti 3.41 Å, Ti–Ti 3.46 Å, Ba–Sm 3.70 Å, Sm–Sm 3.78 Å and Ba–Ba 3.85 Å.", "DFT ends in this structure both from the starting structure and from a learned potential's guess.", "Formation energy: −3.201 eV per atom, from bcc Ba (space group Im-3m), rhombohedral Sm (space group R-3m), hcp Ti (space group P6_3/mmc) and O₂ molecules.", "Magnetism: no moments survive from a start with parallel spins. Sm's 4f moment is left out, since its 4f electrons are held in the core.", "Band gap (PBE): 2.31 eV, direct, at Γ."]}, "run_times": {"this_calculation": ["The learned potential PET-OMat, first guess at the structure, which DFT may not use (171 atoms): 76 s on 4 vCPUs (AMD EPYC).", "Our DFT code, PBE single point, 3 runs (171 atoms): from 14 min to 18 min (both of those: 6 k-points, spin-polarised) on 16 vCPUs (Intel Xeon), summing to 50 min.", "Our DFT code, PBE relaxation, 3 runs (171 atoms, 16 steps): from 50 min (6 k-points) to 2.5 h (8 k-points, spin-polarised) on 16 vCPUs, summing to 5.6 h.", "Our DFT code, PBE single point with band energies, 2 runs (171 atoms, 6 k-points): 19 min (bands at 11 k-points) and 53 min (bands at 42 k-points) on 16 vCPUs (Intel Xeon).", "Together these used 123 vCPU-hours."]}}